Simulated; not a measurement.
{"formula": "C20H20CuF6N4P", "space_group": "I-4", "property": "orbital make-up of the electronic states", "method": {"name": "r²SCAN+rVV10, with Löwdin's projections of the states", "program": "our DFT code", "known_error": "In our tests on 61 crystals, our DFT code and VASP agreed within 0.05 eV on a centre and 1 point on a share nine times in ten, but another choice of orbitals often changes a share by 10 to 60% of itself, and typically moves a centre by 0.1 eV, or by 0.3 for an early metal's d and 0.7 for a metal's p."}, "notes": ["Our DFT code projects the states on free atoms' orbitals, made orthogonal by Löwdin's method, and our own script averages over energy, so counts and shares are approximate.", "A shell's centre is the mean energy of the middle 80% of its filled states, over all its element's atoms, and its marks are the means around their 10% and 90% points. Its count includes its share of the bonds, so a formally empty shell has one too.", "What a shell has below the lowest energy that is counted, as in the 2s bands of N, O and F, is left out, so its count can be short.", "Energies are from the valence-band top, and states are counted down to −12 eV. A shell may have gaps between its marks, so its centre is a mean and needn't be a level. Weight in a distant band can pull a mark far out, and the centre too.", "The shares of the highest filled and the lowest empty state are means over any states that are degenerate with them. Those within 0.3 eV can differ, since a flatter band nearby can outweigh that state.", "The rest of the states lies in shells that aren't named, such as most elements' outer s, or in no orbital, as between the atoms. Most metals' empty p shells aren't projected on, so their neighbours' counts and shares take in part of that weight.", "The remaining notes are on the crystal's structure and ground state.", "r²SCAN+rVV10 puts Cu's and Ag's filled d levels too high, so such a compound's gap is typically 0.6 to 1.1 eV too narrow, and can close."], "structure": {"cell": {"a": 12.279, "c": 6.71}, "sites": [["N", "8g", 0.0768, 0.1072, 0.8273], ["H", "8g", -0.0151, 0.8301, 0.2985], ["H", "8g", -0.0054, 0.2414, 0.937], ["H", "8g", 0.0812, 0.373, 0.7066], ["H", "8g", 0.1071, 0.7285, 0.5243], ["H", "8g", 0.1943, 0.7231, 0.0323], ["Cu", "2a", 0, 0, 0], ["C", "8g", 0.0546, 0.2145, 0.8291], ["C", "8g", 0.0716, 0.847, 0.301], ["C", "8g", 0.1045, 0.288, 0.7022], ["C", "8g", 0.1403, 0.7912, 0.4289], ["C", "8g", 0.1833, 0.2504, 0.5701], ["P", "2c", 0, 0.5, 0.25], ["F", "4f", 0, 0.5, 0.0075], ["F", "8g", 0.0458, 0.3767, 0.2495]], "relaxed_in": "r²SCAN+rVV10", "starting_structure": "a measured one from the Crystallography Open Database"}, "values": {"filled_shells": {"N 2p": {"electrons_per_atom": 3.2, "centre_eV": -5.41, "lower_mark_eV": -8.4, "upper_mark_eV": -2.7}, "H 1s": {"electrons_per_atom": 0.6, "centre_eV": -6.81, "lower_mark_eV": -9.4, "upper_mark_eV": -4.4}, "Cu 3d": {"electrons_per_atom": 9.6, "centre_eV": -0.68, "lower_mark_eV": -3.3, "upper_mark_eV": 0.0}, "C 2p": {"electrons_per_atom": 2.5, "centre_eV": -5.76, "lower_mark_eV": -8.8, "upper_mark_eV": -2.7}, "P 3p": {"electrons_per_atom": 0.8, "centre_eV": -9.29, "lower_mark_eV": -9.4, "upper_mark_eV": -9.0}, "F 2p": {"electrons_per_atom": 5.4, "centre_eV": -6.03, "lower_mark_eV": -8.9, "upper_mark_eV": -4.2}}, "shares_within_0.3_eV_of_the_valence_band_top_percent": {"Cu 3d": 75, "N 2p": 12, "C 2p": 6, "H 1s": 1, "the rest": 6}, "shares_within_0.3_eV_of_the_conduction_band_bottom_percent": {"C 2p": 68, "N 2p": 24, "Cu 3d": 2, "the rest": 5}, "shares_of_the_highest_filled_state_percent": {"Cu 3d": 74, "N 2p": 12, "C 2p": 7, "H 1s": 1, "the rest": 6}, "shares_of_the_lowest_empty_state_percent": {"C 2p": 70, "N 2p": 21, "Cu 3d": 3, "the rest": 6}}, "ground_state": {"method": "r²SCAN+rVV10", "program": "our DFT code", "energy_above_hull_meV_per_atom": 195, "magnetic_order": "none"}, "notes_on_the_results": {"notes": ["The remaining notes are on the crystal's structure and ground state.", "Its volume ends 6% smaller than in the measured structure from which it began. The calculation leaves out thermal and zero-point expansion."]}, "run_times": {"this_property": ["Our DFT code, r²SCAN+rVV10 single point with density of states (52 atoms, 5×5×5 k-mesh, 10×10×10 k-mesh for the density of states): 1.9 min on 16 vCPUs (AMD EPYC)."]}}